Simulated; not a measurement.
{"formula": "CdS", "space_group": "F-43m", "property": "point defect", "of": {"defect": "F on S's site"}, "method": {"name": "HSE06 supercell at one k-point, with the atoms relaxed from where r²SCAN left them after a search in PBEsol, and corrected for its size, with r²SCAN's changes of energy in a larger supercell of 128 atoms", "program": "VASP 6.6.1, with our DFT code for the band gap and the permittivities, and pydefect 0.10.1 for the correction", "known_error": "Twenty donors' levels were 0.13 eV from measured ones on average, but the eight deeper than 0.1 eV were 0.3 off and the worst 1.2; those tests had no larger supercell and no relaxation in the hybrid."}, "notes": ["Charges from +1 to −1 were calculated, in a supercell of 54 atoms whose images lie 12.5 Å apart. There, at one mean-value k-point, away from Γ, VASP relaxed nine defect structures with PBEsol, and then, with r²SCAN, the best at each charge that the defect held. A relaxation stops, often at its first step in the second functional, once it is predicted to gain under 4 meV more in the first or 8 meV in the second, and that gain is counted. One that runs out of steps may have up to 50 meV left. The size correction (after Kumagai and Oba) uses a static permittivity of 9.1.", "A DX centre isn't ruled out, since the search has missed that deep state of charge −1 in other such donors. Only the nearest neighbours are listed, so longer bonds may be left out.", "A shallow level's depth isn't the hybrid's own, since the model takes its mass and permittivity from the study in r²SCAN.", "The remaining notes are on the crystal's structure and ground state.", "The gap in r²SCAN is typically 20 to 30% too narrow, by our tests."], "caution": "Some of these results are doubtful; see the notes after them.", "structure": {"cell": {"a": 5.878}, "sites": [["Cd", "4a", 0, 0, 0], ["S", "4c", 0.25, 0.25, 0.25]], "relaxed_in": "r²SCAN", "starting_structure": "a measured one from the Crystallography Open Database"}, "values": {"host_band_gap_eV": 2.11, "stable_charges": [1, 0], "further_charges_may_be_stable": true, "transition_levels": [{"charges": "+1/0", "above_valence_band_eV": 2.08, "below_conduction_band_eV": 0.03, "kind": "shallow donor"}]}, "measured": ["Measured on CdS (P63mc): defect level below the conduction band 35.1 meV (for F, donor, S site).", "Measured on CdS (P63mc): defect level below the conduction band 35.1 meV (for F, donor).", "Measured on CdS (P63mc): defect level below the conduction band 35 meV (for F, donor, anion site).", "Measured on CdS (P63mc): defect level below the conduction band 35.1 meV, or 0.0351 eV (for F, donor)."], "ground_state": {"method": "r²SCAN", "program": "our DFT code", "energy_above_hull_meV_per_atom": 0, "magnetic_order": "none"}, "notes_on_the_results": {"notes": ["VASP then relaxed the perfect cell and three of the defect's structures in HSE06, on the same lattice. The perfect cell's atoms hardly moved. The valence-band top is the perfect cell's highest level, moved by r²SCAN's step from its k-point to the true top, and the gap of 2.1 eV is HSE06's by our DFT code.", "With r²SCAN, VASP also relaxed the states that are stable or nearly so in a larger supercell, of 128 atoms whose images lie 16.6 Å apart, and corrected them likewise. That changed their energies by −0.03 eV at +1 and −0.06 eV at 0. HSE06 wasn't run in that cell, and its energies at those charges are given the same changes.", "As the Fermi level rises through the gap, the defect's charge goes from +1 to 0. (+1/0) is shallow: no deeper state of its electron was found, and a hydrogen-like model with a calculated band mass of 0.17 free-electron masses binds it by roughly 0.027 eV. No negative state was found to be stable in the gap (though the crossing (+1/−1) lies only 0.43 eV inside the conduction band).", "Counting from the valence-band top, the study from r²SCAN's energies, in the same gap, has (+1/0) shallow, about 0.027 eV from the conduction-band bottom by a hydrogen-like model.", "At a charge of +1, it has 4 Cd at 2.50 to 2.69 Å, where S had 4 Cd at 2.55 Å.", "The defect's own relaxation in HSE06 gained 0.01 eV at +1, 0.00 eV at 0 and 0.01 eV at −1.", "Another form of this crystal is 3 meV per atom lower, so this one may be unstable to a distortion that this supercell can't hold."]}, "run_times": {"this_property": ["Our DFT code, r²SCAN single point (2 atoms, 6×6×6 k-mesh): 3 s on 4 vCPUs (AMD EPYC).", "Our DFT code, HSE06 single point (2 atoms, 6×6×6 k-mesh): 4 s on 16 vCPUs (AMD EPYC).", "Our DFT code, r²SCAN single point with band energies (2 atoms, 7×7×7 k-mesh, bands at 4 k-points): 4 s on 4 vCPUs (AMD EPYC).", "Our DFT code, r²SCAN DFPT Γ-point phonons, permittivity and Born charges with their ground state (2 atoms, 7×7×7 k-mesh, 9×9×9 k-mesh for the density and further k-points of its own for the field's response): 11 s on 4 vCPUs (AMD EPYC).", "pydefect, finite-size charge corrections, 11 runs: 2 s each on 4 vCPUs (AMD EPYC), summing to 22 s.", "Its runs, timed or not, include those on the perfect crystal, and the semilocal search for the defect's structures."]}}